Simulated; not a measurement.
{"formula": "Ba2SrSbO6", "space_group": "R-3", "property": "magnetic ground state among collinear orders", "method": {"name": "r²SCAN", "program": "dft", "known_error": "On oxides and halides that come out as metals without a U in our tests, it told rightly whether a magnet has a net moment or is an antiferromagnet in 25 of 44, and gave moments to 32 of 38 that have no magnetic order. Its competing phases and elements may have used any of our builds. Put on one zero, their energies agreed within 0.13 meV per atom in nine of ten, but about one magnetic run in fifty ended in another state."}, "notes": ["The moments are spins alone, and a site's is that within a sphere whose radius is about 0.4 of its atom's shortest bond.", "The values with spin–orbit coupling rest on a further run, with no atom moved and the spins started along c. All the others leave it out.", "r²SCAN can give a metal moments that are too large, or that the real one lacks, and can choose the wrong order."], "caution": "Some of these results are doubtful; see the notes after them.", "values": {"magnetic_order": "ferromagnetic", "kind_of_order_is_decided_in_this_method": false, "net_moment_μB_per_formula_unit": 1.0, "magnetisation_T": 0.071, "site_moments_μB": {"O": 0.16}, "spin_polarisation_at_fermi_level_percent": -100, "whole_band_gap_of_the_insulating_spin_eV": 5.04, "with_spin_orbit": {"sizes_of_spin_moments_μB": {"O": 0.16}, "net_spin_moment_μB_per_formula_unit": 1.0}, "without_it_on_the_same_k_points": {"sizes_of_spin_moments_μB": {"O": 0.16}, "net_spin_moment_μB_per_formula_unit": 1.0}, "list_of_orders": [{"order": "parallel spins", "energy_meV_per_magnetic_atom": 0}, {"order": "no moments", "energy_meV_per_magnetic_atom": 12.0}]}, "structure": {"cell": {"a": 6.194, "c": 14.769}, "sites": [["Ba", "6c", 0, 0, 0.2535], ["Sr", "3a", 0, 0, 0], ["Sb", "3b", 0, 0, 0.5], ["O", "18f", 0.0388, 0.4586, 0.244]], "relaxed_in": "r²SCAN", "starting_structure": "a calculated one from the Alexandria database"}, "ground_state": {"method": "r²SCAN", "program": "dft", "energy_above_hull_meV_per_atom": 46}, "notes_on_the_results": {"notes": ["A rougher run with slight opposed spins ended close enough in energy to parallel spins that those may not be the lowest, so the kind of order isn't decided.", "By their coarse meshes of k-points, the list's energies can be several meV off.", "The polarisation is averaged over about 0.1 eV, and is negative since it favours the minority spin.", "This is the lowest state found from eight collinear starts. The list's distances and energies, per O, are from rougher runs with fewer k-points, on the structure relaxed from parallel spins. With the full k-points, and relaxed only where that promised a gain, the best other state lies 11.8 meV per O higher. One rougher run, whose opposed spins are slight within the atomic spheres, ended 5.0 meV per O above parallel spins, and isn't counted among the other states. So parallel spins may lead by less or not at all.", "It is a half-metal, with its gap in the majority spin. The crystal's carriers and moments are those of holes in its anions' p bands. A functional without exact exchange spreads such holes too far, and so can a hybrid on the same symmetric structure. A real crystal would probably trap them, on single anions or in bonds between two, and not be a magnetic metal."]}}